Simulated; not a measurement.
{"formula": "CrNi6Cu", "space_group": "P4/mmm", "property": "orbital make-up of the electronic states", "method": {"name": "r²SCAN, with Löwdin's projections of the states", "program": "our DFT code", "known_error": "In our tests on 61 crystals, our DFT code and VASP agreed within 0.05 eV on a centre and 1 point on a share nine times in ten, but another choice of orbitals often changes a share by 10 to 60% of itself, and typically moves a centre by 0.1 eV, or by 0.3 for an early metal's d and 0.7 for a metal's p."}, "notes": ["Our DFT code projects the states on free atoms' orbitals, made orthogonal by Löwdin's method, and our own script averages over energy, so counts and shares are approximate.", "A shell's centre is the mean energy of the middle 80% of its filled states, over all its element's atoms, and its marks are the means around their 10% and 90% points. Its count includes its share of the bonds, so a formally empty shell has one too.", "Energies are from the Fermi level, and states are counted down to −12 eV, or −17 for Cr 3d. A shell may have gaps between its marks, so its centre is a mean and needn't be a level. Weight in a distant band can pull a mark far out, and the centre too.", "Densities of states are of both spins, and are converged to about 5%, except beside narrow peaks and in dips. Those at the Fermi level are averaged over about 0.1 eV, so beside a steep edge they take in its tail.", "The rest of the states lies in shells that aren't named, such as most elements' outer s, or in no orbital, as between the atoms. Most metals' empty p shells aren't projected on, so their neighbours' counts and shares take in part of that weight.", "The remaining notes are on the crystal's structure and ground state.", "r²SCAN puts the magnetic metals Cr, Fe and Co too low in energy beside many of their compounds, so one that has been made can seem unstable, most of all where that element is among its competing phases.", "r²SCAN can give a metal moments that are too large, or that the real one lacks, and can choose the wrong order."], "values": {"filled_shells": {"Cr 3d": {"electrons_per_atom": 5.1, "centre_eV": -2.61, "lower_mark_eV": -4.7, "upper_mark_eV": -0.5}, "Ni 3d": {"electrons_per_atom": 8.8, "centre_eV": -2.14, "lower_mark_eV": -4.1, "upper_mark_eV": -0.6}, "Cu 3d": {"electrons_per_atom": 9.8, "centre_eV": -2.88, "lower_mark_eV": -4.4, "upper_mark_eV": -1.1}}, "states_at_the_fermi_level_per_eV_per_atom": 0.9, "mean_states_per_eV_per_atom_in_ranges_from_the_fermi_level": {"−1.5 to 0 eV": 1.83, "−0.3 to 0 eV": 1.03, "0 to 0.3 eV": 0.91, "0 to 1.5 eV": 0.71}, "shares_at_the_fermi_level_percent": {"Ni 3d": 77, "Cr 3d": 14, "Cu 3d": 3, "the rest": 6}, "states_at_the_fermi_level_per_eV_per_atom_of_its_element": {"Cr 3d": 0.99, "Ni 3d": 0.92, "Cu 3d": 0.25}}, "structure": {"cell": {"a": 3.513, "c": 7.011}, "sites": [["Cr", "1a", 0, 0, 0], ["Ni", "1c", 0.5, 0.5, 0], ["Ni", "1d", 0.5, 0.5, 0.5], ["Ni", "4i", 0, 0.5, 0.2509], ["Cu", "1b", 0, 0, 0.5]], "relaxed_in": "r²SCAN", "starting_structure": "a calculated one from the Alexandria database"}, "ground_state": {"method": "r²SCAN", "program": "our DFT code", "energy_above_hull_meV_per_atom": 31, "magnetic_order": "ferrimagnetic"}, "notes_on_the_results": {"notes": ["Within 1.5 eV of the Fermi level the density of states, per eV and atom and averaged over about 0.1 eV, is highest (2.49) at −1.45 eV. Within 1.5 eV of the Fermi level it is lowest (0.38) at +0.75 eV."]}, "run_times": {"this_property": ["Our DFT code, r²SCAN single point with density of states (8 atoms, 500 k-points, 3,610-point k-mesh for the density of states, spin-polarised): 34 s on 16 vCPUs (AMD EPYC)."]}}